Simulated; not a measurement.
{"formula": "C12H12Br2CdN2O2", "space_group": "P-1", "property": "spin–orbit splittings at the band edges", "method": {"name": "r²SCAN with spin–orbit coupling", "program": "dft", "known_error": "In our tests on 11 semiconductors with no atom heavier than tellurium, r²SCAN's split-off energies were typically 5% under the measured ones (in Carrier and Wei, arXiv:cond-mat/0403409), while its gaps are usually too narrow, and its spin splittings have had only one test against measurement (Sakano et al., arXiv:1205.3005)."}, "notes": ["The bands, and so the gap, were made self-consistent with spin–orbit coupling, with no atom moved.", "The crystal has an inversion, which with time reversal keeps every level twofold, so no band's spins are split.", "Coordinates of k are in the reciprocal axes of the conventional cell.", "The remaining notes are on the crystal's structure and ground state.", "The gap in r²SCAN+rVV10 is typically 20 to 30% too narrow, by our tests."], "values": {"r²SCAN_gap_without_the_coupling_eV": 2.76, "r²SCAN_gap_with_the_coupling_eV": 2.74, "valence_top_at": "near k = (0.48, −0.21, 0.33)", "conduction_bottom_at": "zone-boundary point k = (0, 0, 0.5)", "valence_spin_splitting_meV": 0, "valence_spin_splitting_coefficient_α_eV_Å": 0, "conduction_spin_splitting_meV": 0, "conduction_spin_splitting_coefficient_α_eV_Å": 0}, "structure": {"cell": {"a": 4.011, "b": 7.966, "c": 9.972, "alpha": 83.56, "beta": 83.28, "gamma": 84.32}, "sites": [["N", "2i", 0.0224, 0.2136, 0.7972], ["H", "2i", 0.0359, 0.6003, 0.0653], ["H", "2i", 0.0717, 0.909, 0.6873], ["H", "2i", 0.1689, 0.4154, 0.332], ["H", "2i", 0.1951, 0.5907, 0.7535], ["H", "2i", 0.3896, 0.6125, 0.1505], ["H", "2i", 0.3374, 0.7063, 0.5263], ["Cd", "1a", 0, 0, 0], ["C", "2i", 0.0242, 0.508, 0.7216], ["C", "2i", 0.1151, 0.6182, 0.1634], ["C", "2i", 0.1921, 0.2382, 0.6802], ["C", "2i", 0.264, 0.9472, 0.6072], ["C", "2i", 0.3555, 0.1132, 0.5914], ["C", "2i", 0.409, 0.8349, 0.5164], ["O", "2i", 0.2161, 0.4004, 0.6263], ["Br", "2i", 0.4208, 0.188, 0.1024]], "relaxed_in": "r²SCAN+rVV10", "starting_structure": "a measured one from the Crystallography Open Database"}, "ground_state": {"method": "r²SCAN+rVV10", "program": "dft", "energy_above_hull_meV_per_atom": 217, "magnetic_order": "none"}, "notes_on_the_results": {"notes": ["Without the coupling, neither edge is a threefold level that lies clear of the other bands, so no split-off energy is given."]}, "run_times": {"this_property": ["r²SCAN single point, 2 runs (31 atoms): 7 s (36 k-points) and 19 s (144 k-points) on 16 vCPUs (AMD EPYC).", "r²SCAN single point with band energies, 3 runs (31 atoms, 36 k-points): from 6 s (bands at 15 k-points) to 15 s (bands at 114 k-points) on 16 vCPUs (AMD EPYC), summing to 30 s.", "r²SCAN+SOC single point with band energies (31 atoms, 36 k-points, with a search for the band edges over many further k-points): 21 s on 16 vCPUs (AMD EPYC).", "Together these used 21 vCPU-minutes."]}}